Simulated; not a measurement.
{"formula": "NaAlTe2", "space_group": "I4/mcm", "property": "relaxed structure and formation energy", "method": {"name": "r²SCAN+rVV10", "program": "dft", "known_error": "On compounds with a large volume per atom in our tests, it missed measured formation enthalpies by 0.06 eV per atom and volumes by 1.7% on average. Its competing phases and elements may have used any of our builds. Put on one zero, their energies agreed within 0.13 meV per atom in nine of ten, but about one magnetic run in fifty ended in another state."}, "notes": ["A learned potential took the relaxation's first steps, and DFT finished it. No distortion of lower symmetry was looked for, except any that an order of spins or orbitals brings, so the crystal may be unstable against one.", "The values with spin–orbit coupling rest on a further run, with no atom moved. All the others leave it out.", "The hull is built from a list of measured and predicted phases of these elements, in the same method. Most of those were relaxed by a learned potential and then loosely by DFT, which in a few left the potential's cell as it was.", "The formation energy is relative to bcc Na, fcc Al and trigonal Te.", "The gap in r²SCAN+rVV10 is typically 20 to 30% too narrow, by our tests."], "values": {"formation_energy_eV_per_atom": -0.812, "energy_above_hull_meV_per_atom": 0, "cohesive_energy_eV_per_atom": 3.28, "band_gap_eV": 1.73, "gap_is_direct": true, "least_direct_gap_eV": 1.73, "density_g_per_cm3": 4.42, "volume_Å3_per_atom": 28.67, "magnetic_order": "none", "formation_energy_with_spin_orbit_eV_per_atom": -0.803, "band_gap_with_spin_orbit_eV": 1.65, "least_direct_gap_with_spin_orbit_eV": 1.73, "dimensions_of_bonding": 3, "is_polar": false, "nearest_neighbours_Å": {"Al–Te": 2.64, "Na–Na": 3.41}, "neighbours": {"Na": "2 Na at 3.41 Å and 8 Te at 3.48 Å [NaTe₈ square antiprism]", "Al": "4 Te at 2.64 Å [AlTe₄ tetrahedron, angles 100 to 115°]", "Te": "2 Al at 2.64 Å (80° apart) and 4 Na at 3.48 Å"}, "shortest_distances_of_other_pairs_Å": {"Al–Al": 3.41}, "lowest_mixture_of_other_formulas": [{"formula": "NaAl3Te5", "space_group": "R32", "share_of_atoms": 0.562, "formation_energy_eV_per_atom": -0.69, "structure_is_by_analogy": true}, {"formula": "Na3AlTe3", "space_group": "P2_1/c", "share_of_atoms": 0.438, "formation_energy_eV_per_atom": -0.956, "structure_is_from": "the Materials Project"}], "energy_above_that_mixture_meV_per_atom": -5}, "structure": {"cell": {"a": 8.2, "c": 6.823}, "sites": [["Na", "4a", 0, 0, 0.25], ["Al", "4b", 0, 0.5, 0.25], ["Te", "8h", 0.1738, 0.6738, 0]], "relaxed_in": "r²SCAN+rVV10", "before_relaxation": {"source": "a calculated one from the Materials Project", "space_group": "I4/mcm", "cell": {"a": 8.264, "c": 6.851}, "sites": [["Na", "4a", 0, 0, 0.25], ["Al", "4b", 0, 0.5, 0.25], ["Te", "8h", 0.1723, 0.6723, 0]]}}, "notes_on_the_results": {"notes": ["Through its 8 Te, Na shares faces with 2 Na, edges with 4 Na and 4 Al, and corners with 8 Na and 8 Al. Through its 4 Te, Al shares edges with 4 Na and 2 Al, and corners with 8 Na.", "Another structure of this formula, one built by analogy with a form of NaGaTe₂, in space group I-42d, lies 9 meV per atom above the crystal.", "The relaxed crystal is itself among the listed phases, one from the Materials Project, and the Materials Project or the COD lists a sample in its space group.", "No moments survive from a start with parallel spins.", "The band gap is direct, at the zone-boundary point k = (1, 0, 0). Here k is in the reciprocal axes of the conventional cell."]}, "run_times": {"relaxation_and_ground_state": ["r²SCAN+rVV10 single point, 3 runs (8 atoms): from 3 s (3×3×3 k-mesh) to 10 s (192 k-points) on 4 vCPUs, summing to 21 s.", "r²SCAN+rVV10 relaxation (8 atoms, 45 k-points, 6 steps): 13 s on 4 vCPUs (Intel Xeon Platinum 8488C).", "r²SCAN+rVV10 single point with band energies, 3 runs (8 atoms, 45 k-points): from 4 s (bands at 16 k-points) to 6 s (bands at 34 k-points) on 4 vCPUs, summing to 14 s.", "r²SCAN+rVV10+SOC single point with band energies (8 atoms, 3×3×3 k-mesh, bands at 9 k-points): 10 s on 4 vCPUs (Intel Xeon 6975P-C).", "Together these used 3.9 vCPU-minutes."]}}